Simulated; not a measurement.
{"formula": "ScAu8", "space_group": "I4/mmm", "property": "Bader charges", "method": {"name": "r²SCAN, with Bader's analysis of the density", "program": "our DFT code", "known_error": "In our tests on over 100 crystals, our DFT code's and VASP's mean charges of an element differed by 0.01 e in the median, and by about 0.3 e at most, in perchlorates, where our DFT code's match a calculation with all the electrons."}, "notes": ["Sites are numbered by element in the order of the structure's list, and are given only where an element's atoms differ by 0.05 e or more.", "A Bader charge is not an oxidation state: in a salt it's usually smaller, and in an alloy it also counts how the atoms share the space.", "Our own script averages the atoms' charges, and gives any maximum of the density on a bond between two like atoms of a non-metal or metalloid to those atoms.", "Electrons between the atoms, as in an electride, count as an atom's unless the density has a maximum there.", "The values leave out spin–orbit coupling."], "structure": {"cell": {"a": 8.755, "c": 4.177}, "sites": [["Sc", "2a", 0, 0, 0], ["Au", "8h", 0.3363, 0.3363, 0], ["Au", "8i", 0.3305, 0, 0]], "relaxed_in": "r²SCAN", "starting_structure": "a calculated one from the Alexandria database"}, "values": {"mean_charges_e": {"Sc": 1.76, "Au": -0.22}, "charges_of_unlike_sites_e": {"Au1": -0.27, "Au2": -0.17}, "mean_basin_volumes_Å3": {"Sc": 10.0, "Au": 18.8}}, "ground_state": {"method": "r²SCAN", "program": "our DFT code", "energy_above_hull_meV_per_atom": 50, "magnetic_order": "none"}, "run_times": {"this_property": ["Our DFT code, r²SCAN single point with Bader charges (9 atoms, 648 k-points): 29 s on 4 vCPUs (AMD EPYC)."]}}